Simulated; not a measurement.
{"formula": "Ag2HgSiS4", "space_group": "I-42m", "property": "point defect", "of": {"defect": "Li on Hg's site"}, "method": {"name": "HSE06 supercell at one k-point, with the atoms held where r²SCAN left them after a search in PBEsol, and corrected for its size", "program": "VASP 6.6.1, with our DFT code for the band gap and the permittivities, and pydefect 0.10.1 for the correction"}, "notes": ["Charges from +3 to −1 were calculated, in a supercell of 48 atoms whose images lie 10.5 Å apart. There, at one mean-value k-point, away from Γ, VASP relaxed 14 defect structures with PBEsol, and then, with r²SCAN, the best at each charge that the defect held. A relaxation stops, often at its first step in the second functional, once it is predicted to gain under 4 meV more in the first or 8 meV in the second, and that gain is counted. One that runs out of steps may have up to 50 meV left. The size correction (after Kumagai and Oba) uses a static permittivity of 9.4 to 15.1 by axis.", "VASP then ran HSE06 on three of the defect's structures and on the perfect cell, with the atoms held. Those are the states that were stable in r²SCAN or might become so, and the hybrid hasn't tested any other charge. The valence-band top is the perfect cell's highest level, moved by r²SCAN's step from its k-point to the true top, and the gap of 1.5 eV is HSE06's by our DFT code. These values leave out spin–orbit coupling, which hardly changes the ground state's gap.", "Only the nearest neighbours are listed, so longer bonds may be left out.", "A shallow level's depth isn't the hybrid's own, since the model takes its mass and permittivity from the study in r²SCAN.", "The remaining notes are on the crystal's structure and ground state.", "r²SCAN puts Cu's and Ag's filled d levels too high, so such a compound's gap is typically 0.6 to 1.1 eV too narrow, and can close."], "caution": "The crystal's structure or ground state is in some doubt; see the notes after the results.", "structure": {"cell": {"a": 5.567, "c": 11.573}, "sites": [["Ag", "4d", 0, 0.5, 0.25], ["Hg", "2a", 0, 0, 0], ["Si", "2b", 0, 0, 0.5], ["S", "8i", 0.2155, 0.2155, 0.3873]], "relaxed_in": "r²SCAN", "starting_structure": "a calculated one, made by putting other elements into a structure from the Materials Project or the Crystallography Open Database and relaxing it with the learned potential PET-OMat"}, "values": {"host_band_gap_eV": 1.53, "stable_charges": [0, -1], "transition_levels": [{"charges": "0/-1", "above_valence_band_eV": 0.09, "below_conduction_band_eV": 1.44, "kind": "shallow acceptor"}]}, "ground_state": {"method": "r²SCAN", "program": "our DFT code", "energy_above_hull_meV_per_atom": 10, "magnetic_order": "none"}, "notes_on_the_results": {"notes": ["As the Fermi level rises through the gap, the defect's charge goes from 0 to −1. (0/−1) is shallow: no deeper state of its hole was found, and a hydrogen-like model with a calculated band mass of 1.1 free-electron masses binds it by roughly 0.093 eV. No positive state was found to be stable in the gap (though the crossing (+1/−1) lies only 0.05 eV inside the valence band).", "Counting from the valence-band top, the study from r²SCAN's energies, in the same gap, has (0/−1) shallow, about 0.093 eV from the valence-band top by a hydrogen-like model.", "At a charge of −1, it has 4 S at 2.51 Å, where Hg had 4 S at 2.59 Å.", "The remaining notes are on the crystal's structure and ground state.", "The crystal lies 10 meV per atom above another structure of this formula, one built by analogy with a form of Cu₂HgSiS₄, in space group Pmn2_1."], "on_the_method": {"known_error": "Only two deep acceptors' levels were checked, which were 0.06 and 0.13 eV deeper than measured."}}, "run_times": {"this_property": ["Our DFT code, HSE06 single point with band energies (8 atoms, 75 k-points, bands at 3 k-points): 37 s on 16 vCPUs (AMD EPYC).", "Our DFT code, r²SCAN single point with band energies (8 atoms, 147 k-points, bands at 4 k-points): 7 s on 4 vCPUs (AMD EPYC).", "Our DFT code, r²SCAN DFPT Γ-point phonons, permittivity and Born charges with their ground state (8 atoms, 147 k-points, 8×8×8 k-mesh for the density and further k-points of its own for the field's response): 43 s on 16 vCPUs (AMD EPYC).", "Our DFT code, r²SCAN DFPT Γ-point phonons with their ground state (8 atoms, 600 k-points): 47 s on 16 vCPUs (AMD EPYC).", "pydefect, finite-size charge corrections, 15 runs: 2 to 3 s each on 4 vCPUs (AMD EPYC), summing to 35 s.", "Its runs, timed or not, include those on the perfect crystal, and the semilocal search for the defect's structures."]}}